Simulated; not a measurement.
{"series": "added Cl (1/2 for each (1×1) cell), on bare close-packed faces of the class: metal", "what_changes": "the material, and with it the slab's cell and thickness", "about": "These values are gathered from the members' own records, and the series may have further members that aren't given here. A pair of members is compared in the methods that have both. The methods disagree on it if two put it in opposite orders, each by more than any stated margin, and it's otherwise too close to tell if one is within that margin. Signs are counted likewise. A percentage is null where the mean size is within the margin. Agreement between methods doesn't show that they're right.", "quantities": [{"quantity": "the mean energy of 1/2 Cl₂(g) → Cl(surface), in eV", "methods_and_checks": [{"for": ["bare Ag(111), at 6.9 per nm²", "bare Al(111), at 7.3 per nm²", "bare Au(111), at 6.9 per nm²", "bare Cu(111), at 9.1 per nm²", "bare Ir(111), at 7.9 per nm²", "bare Pd(111), at 7.6 per nm²", "bare Pt(111), at 7.5 per nm²", "bare Rh(111), at 8.0 per nm²", "bare Ru(0001), at 7.9 per nm²", "bare Ti(0001), at 6.7 per nm²"], "about": "r²SCAN+rVV10, on the lowest structures that a search on learned potentials and DFT's relaxations found. A mean or a change counts from the starting surface. RPBE and rev-vdW-DF2 are single points on the r²SCAN+rVV10 structures and lattice, and of those only rev-vdW-DF2 has dispersion. The cell keeps the untreated lattice, so a modified layer can be strained. Energies have no zero-point, thermal or spin–orbit terms, and none is a barrier. Against measurements, r²SCAN+rVV10 overbound atoms on metals by a mean 12% of their bonds (28% for halogens), where RPBE erred by 5%, and its shifts of levels were off by 38%. Both missed our marks."}, {"for": ["bare Co(0001), at 9.5 per nm²", "bare Ni(111), at 9.6 per nm²"], "about": "r²SCAN+rVV10, on the lowest structures that a search on learned potentials and DFT's relaxations found. A mean or a change counts from the starting surface. The cell keeps the untreated lattice, so a modified layer can be strained. Energies have no zero-point, thermal or spin–orbit terms, and none is a barrier. Against measurements, r²SCAN+rVV10 overbound atoms on metals by a mean 12% of their bonds (28% for halogens), where RPBE erred by 5%, and its shifts of levels were off by 38%. Both missed our marks."}], "members": [{"member": "bare Ag(111), at 6.9 per nm²", "note": "The added atoms lie on the surface, and break none of its back bonds.", "r²SCAN+rVV10": -1.83, "RPBE": -1.02, "rev-vdW-DF2": -1.5}, {"member": "bare Al(111), at 7.3 per nm²", "note": "Back bonds broken in the cell: 9. Added atoms that lie beneath a neighbour: 3. Atoms other than H, N, O, S and halogens that lie over 1.2 Å from the starting places that they best match: 1 Al (up to 5.6 Å; 1 lifted by over 1.5 Å, and at most 3.6).", "r²SCAN+rVV10": -2.35, "RPBE": -1.89, "rev-vdW-DF2": -2.21}, {"member": "bare Au(111), at 6.9 per nm²", "note": "Back bonds broken in the cell: 8. Added atoms that lie beneath a neighbour: 0. Atoms other than H, N, O, S and halogens that lie over 1.2 Å from the starting places that they best match: 1 Au (up to 5.2 Å; 1 lifted by over 1.5 Å, and at most 2.4). New bonds among the surface's own atoms: 1 Au–Au.", "r²SCAN+rVV10": -1.2, "RPBE": -0.54, "rev-vdW-DF2": -0.99}, {"member": "bare Co(0001), at 9.5 per nm²", "note": "The added atoms lie on the surface, and break none of its back bonds.", "r²SCAN+rVV10": -2.29, "RPBE": -1.39, "rev-vdW-DF2": -1.94}, {"member": "bare Cu(111), at 9.1 per nm²", "note": "The added atoms lie on the surface, and break none of its back bonds.", "r²SCAN+rVV10": -1.93, "RPBE": -1.05, "rev-vdW-DF2": -1.59}, {"member": "bare Ir(111), at 7.9 per nm²", "note": "The added atoms lie on the surface, and break none of its back bonds.", "r²SCAN+rVV10": -1.87, "RPBE": -1.07, "rev-vdW-DF2": -1.62}, {"member": "bare Ni(111), at 9.6 per nm²", "note": "The added atoms lie on the surface, and break none of its back bonds. Its own record lists a doubt.", "r²SCAN+rVV10": -2.03, "RPBE": -1.06, "rev-vdW-DF2": -1.64}, {"member": "bare Pd(111), at 7.6 per nm²", "note": "The added atoms lie on the surface, and break none of its back bonds. Its own record lists a doubt.", "r²SCAN+rVV10": -1.7, "RPBE": -0.89, "rev-vdW-DF2": -1.46}, {"member": "bare Pt(111), at 7.5 per nm²", "note": "The added atoms lie on the surface, and break none of its back bonds. Its own record lists a doubt.", "r²SCAN+rVV10": -1.5, "RPBE": -0.74, "rev-vdW-DF2": -1.29}, {"member": "bare Rh(111), at 8.0 per nm²", "note": "The added atoms lie on the surface, and break none of its back bonds. Its own record lists a doubt.", "r²SCAN+rVV10": -2.03, "RPBE": -1.21, "rev-vdW-DF2": -1.78}, {"member": "bare Ru(0001), at 7.9 per nm²", "note": "The added atoms lie on the surface, and break none of its back bonds.", "r²SCAN+rVV10": -2.48, "RPBE": -1.67, "rev-vdW-DF2": -2.23}, {"member": "bare Ti(0001), at 6.7 per nm²", "note": "The added atoms lie on the surface, and break none of its back bonds. Its own record lists a doubt.", "r²SCAN+rVV10": -3.91, "RPBE": -3.18, "rev-vdW-DF2": -3.69}], "agreement": {"margin": 0.03, "RPBE against r²SCAN+rVV10": {"on_each_member's_sign": {"agree": 12, "disagree": 0}, "on_each_pair's_order": {"agree": 60, "disagree": 1, "too_close_to_tell": 5}, "mean_difference": 0.784, "mean_absolute_difference_as_percent_of_the_mean_size": 37.5, "mean_absolute_difference_in_changes_between_members_as_percent_of_their_mean_size": 19.9}, "rev-vdW-DF2 against r²SCAN+rVV10": {"on_each_member's_sign": {"agree": 12, "disagree": 0}, "on_each_pair's_order": {"agree": 62, "disagree": 0, "too_close_to_tell": 4}, "mean_difference": 0.265, "mean_absolute_difference_as_percent_of_the_mean_size": 12.7, "mean_absolute_difference_in_changes_between_members_as_percent_of_their_mean_size": 11.9}}}, {"quantity": "the change of the work function, in eV", "methods_and_checks": [{"for": ["bare Ag(111), at 6.9 per nm²", "bare Cu(111), at 9.1 per nm²", "bare Ir(111), at 7.9 per nm²", "bare Pd(111), at 7.6 per nm²", "bare Pt(111), at 7.5 per nm²", "bare Rh(111), at 8.0 per nm²", "bare Ru(0001), at 7.9 per nm²", "bare Ti(0001), at 6.7 per nm²"], "about": "r²SCAN+rVV10, on the lowest structures that a search on learned potentials and DFT's relaxations found. A mean or a change counts from the starting surface. RPBE and rev-vdW-DF2 are single points on the r²SCAN+rVV10 structures and lattice, and of those only rev-vdW-DF2 has dispersion. The cell keeps the untreated lattice, so a modified layer can be strained. Energies have no zero-point, thermal or spin–orbit terms, and none is a barrier. Against measurements, r²SCAN+rVV10 overbound atoms on metals by a mean 12% of their bonds (28% for halogens), where RPBE erred by 5%, and its shifts of levels were off by 38%. Both missed our marks."}, {"for": ["bare Al(111), at 7.3 per nm²", "bare Au(111), at 6.9 per nm²"], "about": "r²SCAN+rVV10, on the lowest structures that a search on learned potentials and DFT's relaxations found. A mean or a change counts from the starting surface. RPBE and rev-vdW-DF2 are single points on the r²SCAN+rVV10 structures and lattice, and of those only rev-vdW-DF2 has dispersion. The cell keeps the untreated lattice, so a modified layer can be strained. Energies have no zero-point, thermal or spin–orbit terms, and none is a barrier. Against measurements, r²SCAN+rVV10 overbound atoms on metals by a mean 12% of their bonds (28% for halogens), where RPBE erred by 5%, and its shifts of levels were off by 38%. Both missed our marks. A rebuilt layer's shift of levels depends on the structure that its search ended in, which all the methods share. In 76 such layers a second search moved it by a mean 22% (0.24 eV) in r²SCAN+rVV10, and by up to 2 eV, with a change of sign. It moved 78 plain overlayers' shifts by a mean 4%, and seven of those by 0.05 to 0.5 eV."}, {"for": ["bare Co(0001), at 9.5 per nm²", "bare Ni(111), at 9.6 per nm²"], "about": "r²SCAN+rVV10, on the lowest structures that a search on learned potentials and DFT's relaxations found. A mean or a change counts from the starting surface. The cell keeps the untreated lattice, so a modified layer can be strained. Energies have no zero-point, thermal or spin–orbit terms, and none is a barrier. Against measurements, r²SCAN+rVV10 overbound atoms on metals by a mean 12% of their bonds (28% for halogens), where RPBE erred by 5%, and its shifts of levels were off by 38%. Both missed our marks."}], "members": [{"member": "bare Ag(111), at 6.9 per nm²", "r²SCAN+rVV10": 2.01, "RPBE": 1.95, "rev-vdW-DF2": 1.77}, {"member": "bare Al(111), at 7.3 per nm²", "r²SCAN+rVV10": 1.1, "RPBE": 1.13, "rev-vdW-DF2": 1.14}, {"member": "bare Au(111), at 6.9 per nm²", "r²SCAN+rVV10": 0.91, "RPBE": 0.9, "rev-vdW-DF2": 0.75}, {"member": "bare Co(0001), at 9.5 per nm²", "r²SCAN+rVV10": 0.28, "RPBE": 0.25, "rev-vdW-DF2": 0.18}, {"member": "bare Cu(111), at 9.1 per nm²", "r²SCAN+rVV10": 1.04, "RPBE": 1.0, "rev-vdW-DF2": 0.94}, {"member": "bare Ir(111), at 7.9 per nm²", "r²SCAN+rVV10": 0.38, "RPBE": 0.33, "rev-vdW-DF2": 0.21}, {"member": "bare Ni(111), at 9.6 per nm²", "note": "Its own record lists a doubt.", "r²SCAN+rVV10": 0.52, "RPBE": 0.31, "rev-vdW-DF2": 0.23}, {"member": "bare Pd(111), at 7.6 per nm²", "note": "Its own record lists a doubt.", "r²SCAN+rVV10": 1.07, "RPBE": 0.91, "rev-vdW-DF2": 0.72}, {"member": "bare Pt(111), at 7.5 per nm²", "note": "Its own record lists a doubt.", "r²SCAN+rVV10": 0.16, "RPBE": 0.15, "rev-vdW-DF2": 0.01}, {"member": "bare Rh(111), at 8.0 per nm²", "note": "Its own record lists a doubt.", "r²SCAN+rVV10": 0.69, "RPBE": 0.61, "rev-vdW-DF2": 0.45}, {"member": "bare Ru(0001), at 7.9 per nm²", "r²SCAN+rVV10": 0.4, "RPBE": 0.39, "rev-vdW-DF2": 0.26}, {"member": "bare Ti(0001), at 6.7 per nm²", "note": "Its own record lists a doubt.", "r²SCAN+rVV10": 0.13, "RPBE": -0.05, "rev-vdW-DF2": -0.22}], "agreement": {"margin": 0.03, "RPBE against r²SCAN+rVV10": {"on_each_member's_sign": {"agree": 11, "disagree": 1}, "on_each_pair's_order": {"agree": 59, "disagree": 1, "too_close_to_tell": 6}, "mean_difference": -0.0675, "mean_absolute_difference_as_percent_of_the_mean_size": 10.0, "mean_absolute_difference_in_changes_between_members_as_percent_of_their_mean_size": 14.3}, "rev-vdW-DF2 against r²SCAN+rVV10": {"on_each_member's_sign": {"agree": 10, "disagree": 1, "too_close_to_tell": 1}, "on_each_pair's_order": {"agree": 58, "disagree": 0, "too_close_to_tell": 8}, "mean_difference": -0.188, "mean_absolute_difference_as_percent_of_the_mean_size": 26.8, "mean_absolute_difference_in_changes_between_members_as_percent_of_their_mean_size": 21.8}}}]}